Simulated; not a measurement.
{"formula": "Li14Mn2S9", "space_group": "P-3", "property": "electric field gradients and quadrupole couplings", "method": {"name": "r²SCAN", "program": "dft", "known_error": "In our tests on 74 crystals, none a known magnet or with a U, 83 quadrupole couplings lay typically 10% from the measured ones, but small ones can be far off, and in four salts with nearly degenerate d orbitals Fe's Mössbauer splittings were mostly 1.6 to 3 times too large."}, "notes": ["The gradients are for atoms at rest. Vzz is the tensor's principal value of largest size. A coupling is the size of eQVzz/h, for the isotope's tabulated quadrupole moment Q (Stone, IAEA, INDC(NDS)-0833, 2021). A site's number counts its element's sites in the structure's order.", "The gradients are those of the magnetic state, whose order, uneven filling of the orbitals or slight distortion can give a site a gradient or an asymmetry that the structure's symmetry forbids. Where it makes a site's atoms differ, the largest is given. An NQR line leaves out the hyperfine field of that order, which would split it.", "The remaining notes are on the crystal's structure and ground state.", "r²SCAN can choose the wrong magnetic order, or give one to a crystal that really has none."], "caution": "The crystal's structure or ground state is in some doubt; see the notes after the results.", "structure": {"cell": {"a": 7.04, "c": 9.873}, "sites": [["Li", "2c", 0, 0, 0.2511], ["Li", "6g", 0.0229, 0.3467, 0.0891], ["Li", "6g", 0.0386, 0.6773, 0.4111], ["Mn", "2d", "1/3", "2/3", 0.7441], ["S", "1a", 0, 0, 0], ["S", "2d", "1/3", "2/3", 0.986], ["S", "6g", 0.0258, 0.6883, 0.6616]], "relaxed_in": "r²SCAN", "starting_structure": "a calculated one from the Materials Project"}, "values": {"sites": {"Li1": {"Vzz_1e21_V_per_m2": -0.018, "asymmetry": 0.0, "isotope": "7Li", "quadrupole_coupling_size_MHz": 0.017, "highest_NQR_line_MHz": 0.008}, "Li2": {"Vzz_1e21_V_per_m2": 0.053, "asymmetry": 0.75, "isotope": "7Li", "quadrupole_coupling_size_MHz": 0.051, "highest_NQR_line_MHz": 0.028}, "Li3": {"Vzz_1e21_V_per_m2": -0.034, "asymmetry": 0.79, "isotope": "7Li", "quadrupole_coupling_size_MHz": 0.032, "highest_NQR_line_MHz": 0.018}, "Mn": {"Vzz_1e21_V_per_m2": -0.49, "asymmetry": 0.02, "Vzz_axis": "along c (towards a neighbouring S)", "isotope": "55Mn", "quadrupole_coupling_size_MHz": 3.89, "highest_NQR_line_MHz": 1.17}, "S1": {"Vzz_1e21_V_per_m2": -0.008, "asymmetry": 0.5, "isotope": "33S", "quadrupole_coupling_size_MHz": 0.014, "highest_NQR_line_MHz": 0.007}, "S2": {"Vzz_1e21_V_per_m2": 1.07, "asymmetry": 0.01, "isotope": "33S", "quadrupole_coupling_size_MHz": 1.8, "highest_NQR_line_MHz": 0.899}, "S3": {"Vzz_1e21_V_per_m2": 1.71, "asymmetry": 0.63, "isotope": "33S", "quadrupole_coupling_size_MHz": 2.87, "highest_NQR_line_MHz": 1.53}}}, "ground_state": {"method": "r²SCAN", "program": "dft", "energy_above_hull_meV_per_atom": 15, "magnetic_order": "antiferromagnetic"}, "notes_on_the_results": {"notes": ["By Löwdin's projections, Mn's d orbitals hold 5.43 electrons, and dxy + dx²−y² − (dxz + dyz)/2 − dz² is 0.00, with z along the axis of Vzz. These counts move charge from anions to cations, so they compare only between sites with like neighbours, and to about 0.03 electron. A positive imbalance makes Vzz more positive, but uneven p orbitals, which aren't counted, often outweigh it.", "The remaining notes are on the crystal's structure and ground state.", "Without a U, the gap in r²SCAN of a compound with moments on an open d shell can be several times too narrow."]}, "run_times": {"this_property": ["r²SCAN single point with electric field gradients (50 atoms, 72 k-points, spin-polarised): 72 s on 16 vCPUs (Intel Xeon).", "r²SCAN single point (50 atoms, 72 k-points, spin-polarised): 63 s on 16 vCPUs (AMD EPYC).", "Together these used 36 vCPU-minutes."]}}